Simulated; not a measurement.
{"formula": "CdHCl3", "space_group": "P2_1/m", "property": "spin–orbit splittings at the band edges", "method": {"name": "r²SCAN with spin–orbit coupling", "program": "dft", "known_error": "In our tests on 11 semiconductors with no atom heavier than tellurium, r²SCAN's split-off energies were typically 5% under the measured ones (in Carrier and Wei, arXiv:cond-mat/0403409), while its gaps are usually too narrow, and its spin splittings have had only one test against measurement (Sakano et al., arXiv:1205.3005)."}, "notes": ["The bands, and so the gap, were made self-consistent with spin–orbit coupling, with no atom moved.", "The crystal has an inversion, which with time reversal keeps every level twofold, so no band's spins are split.", "Coordinates of k are in the reciprocal axes of the conventional cell.", "The remaining notes are on the crystal's structure and ground state.", "The gap of a halide in r²SCAN+rVV10 is typically 25 to 35% too narrow, by our tests."], "caution": "Some of these results are doubtful; see the notes after them.", "structure": {"cell": {"a": 6.411, "b": 3.826, "c": 8.964, "beta": 95.92}, "sites": [["Cd", "2e", 0.0687, 0.25, 0.3253], ["H", "2e", 0.2903, 0.25, 0.0356], ["Cl", "2e", 0.0907, 0.25, 0.8407], ["Cl", "2e", 0.4105, 0.25, 0.1648], ["Cl", "2e", 0.7565, 0.25, 0.501]], "relaxed_in": "r²SCAN+rVV10", "starting_structure": "a calculated one from the Alexandria database"}, "values": {"r²SCAN_gap_without_the_coupling_eV": 4.31, "r²SCAN_gap_with_the_coupling_eV": 4.3, "valence_top_at": "zone-boundary point k = (0.5, 0, −0.5)", "conduction_bottom_at": "Γ", "valence_spin_splitting_meV": 0, "valence_spin_splitting_coefficient_α_eV_Å": 0, "conduction_spin_splitting_meV": 0, "conduction_spin_splitting_coefficient_α_eV_Å": 0}, "ground_state": {"method": "r²SCAN+rVV10", "program": "dft", "energy_above_hull_meV_per_atom": 15, "magnetic_order": "none"}, "notes_on_the_results": {"notes": ["Without the coupling, the valence edge at the zone-boundary point k = (0.5, 0, −0.5) has three levels within 277 meV. With it, the second pair of levels there lies 220 meV lower than the first, and the third 280 meV lower. The closest fit to one threefold level has a split-off energy of under 1 meV. That doesn't count as a value, since the fit misses one of the levels by 5.1 meV.", "Without the coupling, the conduction edge isn't a threefold level that lies clear of the other bands, so it gets no split-off energy.", "The remaining notes are on the crystal's structure and ground state.", "The crystal's relaxation moved far from the starting structure."]}, "run_times": {"this_property": ["r²SCAN single point, 2 runs (10 atoms): 8 s (48 k-points) and 23 s (192 k-points) on 4 vCPUs (Intel Xeon).", "r²SCAN single point with band energies (10 atoms, 48 k-points, bands at 109 k-points): 8 s on 16 vCPUs (Intel Xeon).", "r²SCAN single point with band energies (10 atoms, 48 k-points, bands at 27 k-points): 13 s on 4 vCPUs (Intel Xeon).", "r²SCAN+SOC single point with band energies (10 atoms, 48 k-points, with a search for the band edges over many further k-points): 9 s on 16 vCPUs (Intel Xeon).", "Together these used 7.5 vCPU-minutes."]}}